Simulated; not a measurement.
{"formula": "Np2O(PO4)2", "space_group": "Cmce", "property": "magnetic ground state among collinear orders", "method": {"name": "r²SCAN+U (U = 1 eV on Np)", "program": "dft", "known_error": "Our tests don't give its error for the magnetic order of a compound of Np or Pu, and it can choose the wrong order, or give one to a crystal that really has none."}, "notes": ["The moments are spins alone, and a site's is that within a sphere whose radius is about 0.4 of its atom's shortest bond.", "The values with spin–orbit coupling rest on a further run, with no atom moved and the spins started along c. All the others leave it out. A small change in an actinide's spin doesn't show that the coupling matters little.", "The moments on neptunium are the spins alone, without the orbital moment, which opposes the spin and is usually as large or larger. The real moments on neptunium, and their order, may be quite different, or they may vanish."], "caution": "Some of these results are doubtful; see the notes after them.", "structure": {"cell": {"a": 7.054, "b": 9.102, "c": 12.595}, "sites": [["Np", "8f", 0, 0.2066, 0.0697], ["P", "8f", 0, 0.1058, 0.3581], ["O", "4a", 0, 0, 0], ["O", "8f", 0, 0.0597, 0.625], ["O", "8f", 0, 0.1408, 0.2406], ["O", "16g", 0.1696, 0.1794, 0.4166]], "relaxed_in": "r²SCAN+U (U = 1 eV on Np)", "starting_structure": "a guess, made by putting other elements into another crystal's structure, and relaxing or resizing it with learned potentials"}, "values": {"magnetic_order": "antiferromagnetic", "kind_of_order_is_decided_in_this_method": true, "net_moment_μB_per_formula_unit": 0.0, "site_moments_μB": {"Np": [2.48, -2.48]}, "with_spin_orbit": {"sizes_of_spin_moments_μB": {"Np": 2.35}}, "without_it_on_the_same_k_points": {"sizes_of_spin_moments_μB": {"Np": 2.48}}, "list_of_orders": [{"order": "the ground state's order (spins opposed in all of the Np–Np pairs at 4.02 Å, all at 4.15 Å and none at 5.76 Å)", "energy_meV_per_magnetic_atom": -2.7}, {"order": "spins opposed in all of the Np–Np pairs at 4.02 Å, all at 4.15 Å and 1/3 at 5.76 Å", "energy_meV_per_magnetic_atom": -2.7}, {"order": "spins opposed in half of the Np–Np pairs at 4.02 Å, all at 4.15 Å and half at 5.76 Å", "energy_meV_per_magnetic_atom": -2.3}, {"order": "spins opposed in none of the Np–Np pairs at 4.02 Å, all at 4.15 Å and all at 5.76 Å", "energy_meV_per_magnetic_atom": -2.1}, {"order": "parallel spins", "energy_meV_per_magnetic_atom": 0}]}, "ground_state": {"method": "r²SCAN+U", "program": "dft", "energy_above_hull_meV_per_atom": 0}, "notes_on_the_results": {"notes": ["By their coarse meshes of k-points, the list's energies can be several meV off.", "Spins are opposed in all of the Np–Np pairs at 4.02 Å and in all at 4.15 Å. The spins form (001) layers 1.8 to 4.5 Å apart, two up and two down. The pairs that O bridges at over 140° are Np–O–Np at 4.15 Å (180°), all opposed.", "This is the lowest state found from 12 collinear starts. The list's distances and energies, per Np, are from rougher runs with fewer k-points, on the structure relaxed from parallel spins. With the full k-points, and relaxed only where that promised a gain, this state lies 2.6 meV per Np below parallel spins. Relaxing this order promised next to no gain, so its structure is the one to which the parallel start relaxed. In rougher runs, whose k-points may differ, another magnetic order lies only 1.4 meV per Np above the one that is given, and has a gap in r²SCAN+U that is about 0.3 eV narrower. The list leaves out further states, from −2.1 up.", "The electrons with a U may settle in several states, and this is the lowest that a search found in this cell."]}}